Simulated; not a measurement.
{"formula": "Dy2O3", "space_group": "Ia-3", "property": "point defect", "of": {"defect": "interstitial Cr"}, "method": {"name": "r²SCAN supercell at one k-point, searched from several starting structures in PBEsol, corrected for its size, and set against HSE06's band edges, with the energies of the states that are stable or nearly so from a larger supercell of 160 atoms", "program": "VASP 6.6.1, with our DFT code for the band edges and the permittivity, and pydefect 0.10.1 for the correction", "known_error": "Twenty-nine levels of Ti to Cu, nearly all in tetrahedral semiconductors, were 0.2 eV from measured ones on average, but both in gaps of over 3.5 eV were 0.8 too high; formation energies were 0.5 eV off for Schottky and Frenkel pairs, nearly all in halides, and a like calculation of neutral oxygen vacancies was 0.8 eV off; those tests had no larger supercell."}, "notes": ["Aligned by the mean electrostatic potential, HSE06's valence-band top lies 0.71 eV below r²SCAN's, and its conduction-band bottom 0.25 eV above r²SCAN's, whose gap is 4.52 eV with the supercell's settings. The 4f electrons of Dy are held in the core, so any band edge, level or trapping that they would bring is left out. Unless it is said below, a deep level stays put while those edges move, so its depth changes by that edge's shift.", "The remaining notes are on the crystal's structure and ground state.", "Dy is calculated as trivalent, with its 4f electrons held in the core, so their moment and levels are left out. Its PAW file is pslibrary's, regenerated with an added f projector that was set by agreement with VASP.", "The gap in r²SCAN is usually too narrow, but the 4f levels that are left out, above all Pr's and Tb's, can really lie inside a wide gap, and make the real one narrower still."], "caution": "Some of these results are doubtful; see the notes after them.", "structure": {"cell": {"a": 10.598}, "sites": [["Dy", "8a", 0, 0, 0], ["Dy", "24d", 0.2825, 0, 0.25], ["O", "48e", 0.0986, 0.141, 0.6295]], "relaxed_in": "r²SCAN", "starting_structure": "a calculated one from the Materials Project"}, "values": {"host_band_gap_eV": 5.48, "stable_charges": [4, 3, 2, 1, 0], "further_charges_may_be_stable": true, "transition_levels": [{"charges": "+4/+3", "above_valence_band_eV": 0.72, "below_conduction_band_eV": 4.77}, {"charges": "+3/+2", "above_valence_band_eV": 3.15, "below_conduction_band_eV": 2.33}, {"charges": "+2/+1", "above_valence_band_eV": 3.95, "below_conduction_band_eV": 1.53}, {"charges": "+1/0", "above_valence_band_eV": 4.67, "below_conduction_band_eV": 0.82}], "formation_energy_with_fermi_level_at_valence_band_top_eV": {"+6": -6.61, "+5": -7.43, "+4": -7.44, "+3": -6.72, "+2": -3.57, "+1": 0.38, "0": 5.05}, "formation_energy_with_fermi_level_in_mid_gap_eV": 1.5, "growth_for_these_energies": {"favours_the_defect": "most", "chemical_potentials_from_elements_at_0_K_eV": {"Cr": 0.0}, "in_equilibrium_with": ["elemental Cr"]}, "unpaired_electrons": {"+4": 2, "+3": 3, "+2": 4, "+1": 1, "0": null}, "capture_of_a_carrier": {"charge_before": 2, "captures": "hole", "zero_phonon_line_eV": 3.15, "relaxation_energy_eV": 1.59, "mean_phonon_energy_meV": 46, "huang_rhys_factor": 34.5, "classical_barrier_to_nonradiative_capture_eV": 0.38, "emission_peak_if_radiative_eV": 1.56, "emission_width_at_300_K_eV": 0.76}}, "ground_state": {"method": "r²SCAN", "program": "our DFT code", "energy_above_hull_meV_per_atom": 0, "magnetic_order_without_4f_moments": "none"}, "notes_on_the_results": {"notes": ["Charges from +6 to 0 were calculated, in a supercell of 80 atoms whose images lie 10.6 Å apart. There, at one mean-value k-point, away from Γ, VASP relaxed 44 defect structures with PBEsol, and then, with r²SCAN, the best at each charge that the defect held. A relaxation stops, often at its first step in the second functional, once it is predicted to gain under 4 meV more in the first or 8 meV in the second, and that gain is counted. One that runs out of steps may have up to 50 meV left. The size correction (after Kumagai and Oba) uses a static permittivity of 12.8.", "With r²SCAN, VASP also relaxed the states that are stable or nearly so in a larger supercell, of 160 atoms whose images lie 15.0 Å apart, and corrected them likewise. That changed their energies by +0.08 eV at +5, +0.05 eV at +4, +0.07 eV at +3, +0.03 eV at +2, 0.00 eV at +1 and −0.01 eV at 0. The results include those changes, while the structures, the relaxation that follows a capture and any other state's energy are the first cell's. Counting from the valence-band top, the first cell alone gave (+5/+4) at 0.01 eV; (+4/+3) at 0.70 eV; (+3/+2) at 3.19 eV; (+2/+1) at 3.99 eV; (+1/0) at 4.67 eV.", "At a charge of +4, with two unpaired electrons and 90% of the atoms' spin on one Cr, it has 4 O at 1.81 Å. At a charge of +3, with three unpaired electrons and 96% of the atoms' spin on one Cr, it has 6 O at 2.04 Å. At a charge of +2, with four unpaired electrons and 92% of the atoms' spin on one Cr, it has 6 O at 2.06 to 2.41 Å. At a charge of +1, with one unpaired electron and 88% of the atoms' spin on one Cr, it has 6 O at 2.20 Å. At a charge of 0, with four unpaired electrons and 82% of the atoms' spin on one Cr, it has 3 O at 1.96 to 2.01 Å.", "At a charge of +2 the defect can capture a hole from the valence-band top, which frees 3.15 eV. The atoms then move, by 3.6 amu^½ Å in mass-weighted distance, and give 1.59 eV to phonons, so the emission peaks at 1.56 eV. Of that relaxation, 0.38 eV is the correction for the cell's size, mostly for the ions' polarisation beyond it. The motion and its forces are only those within the cell. By the forces that set off that motion, the phonons' mean energy is 46 meV, and so the Huang–Rhys factor is 35. That makes the band 0.64 eV wide at half its height in the cold, and 0.76 eV at 300 K. The two states' parabolas cross 0.38 eV up, which is the classical barrier to capture without light. Any error in HSE06's gap passes into these energies. Stiff modes rule the phonons' mean energy, so the Huang–Rhys factor is a lower bound. This isn't the light of a transition within Cr's own d or f shells, which wasn't calculated. The hole is taken from its band's edge, though by this method it first traps itself in this crystal, by 0.48 eV, which would lower the zero-phonon line by as much. In our tests in GaN, this method's emission peaks were 0.15 to 0.9 eV too low.", "At a charge of +4 and +2 at least one starting structure didn't settle, or rearranged the whole cell, and is left out. Where Cr has a partly filled d or f shell, its levels are less sure, since r²SCAN misplaces such a shell. The spin isn't settled, since in the first supercell, with no unpaired electrons the charge of 0 lies only about 0.10 eV higher than with four. No run was made at a negative charge, since the search stops where PBEsol shows no level of the defect's own for more electrons, so such a state isn't ruled out.", "With the Fermi level less than 2.24 eV above the valence-band top its energy is below zero, so it would form until it had pushed the Fermi level back.", "The size correction reaches 5.6 eV in the first supercell, so the energy at a charge of +6, +5, +4 and +3 is less sure. Only its likeliest places were calculated, so a lower one may have been missed. Only the nearest neighbours are listed, so longer bonds may be left out. HSE06 often makes so wide a gap too narrow, by a few tenths of an eV or, in the widest, by over 2 eV, so levels may lie further from one edge or both than is given, and one just inside the true gap may be missed. The edges' error also passes into the formation energies of charged states, and of those with a shallow or localised carrier.", "The functionals r²SCAN, HSE06 and DD-RSH-CAM agree that this defect can turn positive (a donor level), but not on its charges: in r²SCAN and HSE06 it is stable at a charge of +4, +3, +2, +1 and 0; in DD-RSH-CAM at +4, +3, +2 and 0. A level counts here however deep it is, and needn't dope the crystal. Further charges may be stable in each. Of the levels that can be compared, (+4/+3) differs most: r²SCAN, HSE06 and DD-RSH-CAM put it 13%, 6% and 11% of the way up their gaps, and differ by 7% of the gap. These results aren't independent: each hybrid starts from r²SCAN's structures and spins and tries no other charge, and r²SCAN takes HSE06's band edges.", "Across a series of dopants between the atoms in this crystal, r²SCAN, HSE06 and DD-RSH-CAM mostly agree on the trend of the levels that all three give as values. Among 8 dopants, 32 pairs of those levels have the same charges and lie at least 5% of the gap apart in some functional, and all three put 27 of these pairs in the same order. That leaves out any level that one of them doesn't settle, on which they may agree less. On whether a dopant can turn positive, negative, both or neither anywhere in the gap, they agree for 7 of the 7 whose stable charges all three give.", "The remaining notes are on the crystal's structure and ground state.", "Only estimates put some other structures of this formula higher, so one may still be lower. They rest partly on a stored DFT result in VASP's r²SCAN+rVV10, shifted by a fit to the scale of our DFT code's r²SCAN, and partly on a structure that a learned potential relaxed, and DFT didn't."]}, "run_times": {"this_property": ["Our DFT code, r²SCAN single point (40 atoms, 3×3×3 k-mesh): 10 s on 4 vCPUs (AMD EPYC).", "Our DFT code, HSE06 single point with band energies (40 atoms, 2×2×2 k-mesh, bands at 2 k-points): 2.6 min on 16 vCPUs (AMD EPYC).", "Our DFT code, r²SCAN single point with band energies (40 atoms, 32 k-points, bands at 4 k-points): 18 s on 4 vCPUs (AMD EPYC).", "Our DFT code, r²SCAN DFPT Γ-point phonons, permittivity and Born charges with their ground state (40 atoms, 3×3×3 k-mesh): 9.3 min on 16 vCPUs (AMD EPYC).", "pydefect, finite-size charge corrections, 51 runs: 2 to 4 s each on 4 vCPUs, summing to 2.1 min.", "Its runs, timed or not, include those on the perfect crystal, and any on an element, but not those behind its hull of competing phases."]}}